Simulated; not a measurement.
{"formula": "NaRhO2", "space_group": "R-3m", "property": "point defect", "of": {"defect": "Mg on Na's site"}, "method": {"name": "HSE06 supercell at one k-point, with the atoms held where r²SCAN left them after a search in PBEsol, and corrected for its size", "program": "VASP 6.6.1, with our DFT code for the band gap and the permittivities, and pydefect 0.10.1 for the correction"}, "notes": ["Charges from +1 to −1 were calculated, in a supercell of 80 atoms whose images lie 10.3 Å apart. There, at one mean-value k-point, away from Γ, VASP relaxed nine defect structures with PBEsol, and then, with r²SCAN, the best at each charge that the defect held. A relaxation stops, often at its first step in the second functional, once it is predicted to gain under 4 meV more in the first or 8 meV in the second, and that gain is counted. One that runs out of steps may have up to 50 meV left. The size correction (after Kumagai and Oba) uses a static permittivity of 6.0 to 11.0 by axis.", "Only the nearest neighbours are listed, so longer bonds may be left out.", "In such a compound of Rh, HSE06's gap may be too wide as well as too narrow, and the levels' depths err with it.", "The remaining notes are on the crystal's structure and ground state.", "In our tests on compounds of Rh, Ir, Pd, Pt or Au with oxygen or a halogen, the gap in r²SCAN was typically 30 to 50% narrower than HSE06's, which may itself be too wide."], "caution": "Some of these results are doubtful; see the notes after them.", "structure": {"cell": {"a": 3.116, "c": 15.318}, "sites": [["Na", "3a", 0, 0, 0], ["Rh", "3b", 0, 0, 0.5], ["O", "6c", 0, 0, 0.2337]], "relaxed_in": "r²SCAN", "starting_structure": "a measured one from the Crystallography Open Database"}, "values": {"host_band_gap_eV": 3.22, "stable_charges": [1, 0], "further_charges_may_be_stable": true, "transition_levels": [{"charges": "+1/0", "above_valence_band_eV": 2.74, "below_conduction_band_eV": 0.48}]}, "ground_state": {"method": "r²SCAN", "program": "our DFT code", "energy_above_hull_meV_per_atom": 0, "magnetic_order": "none"}, "notes_on_the_results": {"notes": ["VASP then ran HSE06 on two of the defect's structures and on the perfect cell, with the atoms held. Those are the states that were stable in r²SCAN or might become so, and the hybrid hasn't tested any other charge. The valence-band top is the perfect cell's highest level, moved by r²SCAN's step from its k-point to the true top, and the gap of 3.2 eV is HSE06's by our DFT code.", "As the Fermi level rises through the gap, the defect's charge goes from +1 to 0. (+1/0) lies 2.74 eV above the valence-band top and 0.48 eV below the conduction-band bottom. No negative state was found to be stable in the gap (but no starting structure put a second electron into the first one's distortion).", "Counting from the valence-band top, the study from r²SCAN's energies, in the same gap, has (+1/0) at 2.67 eV. That study's energy at a charge of 0 isn't plain r²SCAN's, whose self-interaction tends to spread a carrier. The trapped electron's energy is taken from its orbital, as calculated in the same structure without that carrier.", "At a charge of +1, it has 6 O at 2.21 Å, where Na had 6 O at 2.36 Å. At a charge of 0, with one unpaired electron and 75% of the atoms' spin on one Rh, it has 6 O at 2.12 to 2.26 Å, where Na had 6 O at 2.36 Å.", "With self-interaction taken out, the study in r²SCAN traps an electron 0.55 eV from the conduction-band bottom, at a charge of 0. Methods can differ by half an eV or more on such a carrier, even on one structure.", "At a charge of −1 the extra electrons spread widely from each of the search's usual starting structures that settled in PBEsol, whose conduction band lies too low. So three distorted starting structures were relaxed again at a k-point where that band lies 0.21 eV higher. None gave a settled structure with those electrons localised in the gap. A DX centre isn't ruled out."], "on_the_method": {"known_error": "Twenty donors' levels were 0.13 eV from measured ones on average, but the eight deeper than 0.1 eV were 0.3 off and the worst 1.2."}}, "run_times": {"this_property": ["Our DFT code, r²SCAN single point (4 atoms, 256 k-points): 4 s on 4 vCPUs (Intel Xeon).", "Our DFT code, HSE06 single point with band energies (4 atoms, 256 k-points, bands at 3 k-points): 19 s on 16 vCPUs (Intel Xeon).", "Our DFT code, r²SCAN single point with band energies (4 atoms, 500 k-points, bands at 4 k-points): 5 s on 4 vCPUs (Intel Xeon).", "Our DFT code, r²SCAN DFPT Γ-point phonons, permittivity and Born charges with their ground state (4 atoms, 432 k-points, further k-points of its own for the field's response): 22 s on 4 vCPUs (AMD EPYC).", "pydefect, finite-size charge corrections, 12 runs: 2 to 4 s each on 4 vCPUs (AMD EPYC), summing to 33 s.", "Its runs, timed or not, include those on the perfect crystal, and the semilocal search for the defect's structures."]}}